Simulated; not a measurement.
{"formula": "Li4Cr3Ti2V3O16", "space_group": "P1", "property": "altermagnetism and spin splitting", "method": {"name": "r²SCAN+U (U = 1 eV on Cr, 1.4 eV on Ti and 1 eV on V)", "program": "dft", "known_error": "Its classing of a given order agreed with a second analysis for all 137 antiferromagnets in our tests, so it is as sure as the calculated order and structure."}, "notes": ["These values belong to the calculated collinear order, which may well not be the real one, and another order would have others.", "The remaining notes are on the crystal's structure and ground state.", "In our tests on oxides, the gap in r²SCAN with a U missed measured ones by 0.5 eV on average, and was about as often too wide as too narrow.", "r²SCAN+U can choose the wrong magnetic order, or give one to a crystal that really has none.", "With a U, an order of the d orbitals can distort a crystal far more than it really does."], "caution": "The crystal's structure or ground state is in some doubt; see the notes after the results.", "structure": {"cell": {"a": 5.778, "b": 5.808, "c": 9.429, "alpha": 89.63, "beta": 89.33, "gamma": 60.4}, "sites": [["Li", "1a", 0, 0, 0], ["Li", "1a", 0.0023, 0.9992, 0.4987], ["Li", "1a", 0.3472, 0.3312, 0.0976], ["Li", "1a", 0.6786, 0.6669, 0.6008], ["Cr", "1a", 0.1778, 0.6571, 0.7807], ["Cr", "1a", 0.1787, 0.1702, 0.7813], ["Cr", "1a", 0.3481, 0.8303, 0.2804], ["Ti", "1a", 0.3325, 0.3395, 0.499], ["Ti", "1a", 0.6675, 0.6642, 0.9979], ["V", "1a", 0.6622, 0.1715, 0.7716], ["V", "1a", 0.8339, 0.8242, 0.2735], ["V", "1a", 0.8351, 0.3486, 0.2808], ["O", "1a", 0.0042, 0.9924, 0.1879], ["O", "1a", 0.0498, 0.4774, 0.6534], ["O", "1a", 0.1693, 0.1707, 0.3967], ["O", "1a", 0.1739, 0.6673, 0.3996], ["O", "1a", 0.3376, 0.8335, 0.8987], ["O", "1a", 0.362, 0.3219, 0.8888], ["O", "1a", 0.4928, 0.0377, 0.6521], ["O", "1a", 0.4943, 0.4767, 0.653], ["O", "1a", 0.5265, 0.5216, 0.1534], ["O", "1a", 0.5316, 0.9606, 0.1513], ["O", "1a", 0.6703, 0.1771, 0.3966], ["O", "1a", 0.6764, 0.6884, 0.3937], ["O", "1a", 0.8388, 0.8308, 0.8964], ["O", "1a", 0.8406, 0.3328, 0.8983], ["O", "1a", 0.9742, 0.5196, 0.1506], ["O", "1a", 0.9979, 0.0035, 0.687]], "relaxed_in": "r²SCAN+U (U = 1 eV on Cr, 1.4 eV on Ti and 1 eV on V)", "starting_structure": "a calculated one from the Materials Project"}, "values": {"is_altermagnet": false, "largest_spin_moment_within_a_sphere_μB": 2.38}, "ground_state": {"method": "r²SCAN+U", "program": "dft", "energy_above_hull_meV_per_atom": 20, "magnetic_order": "antiferromagnetic", "kind_of_order_is_decided_in_this_method": false}, "notes_on_the_results": {"notes": ["In the calculated order, spins are parallel out to 2.76 Å, and opposed in all of the Cr3–V2 pairs at 2.79 Å and in none of the Cr2–V1 pairs at 2.80 Å. An element's sites are numbered as they come in the structure. The real crystal's pattern can be another.", "It isn't an altermagnet, since a translation takes one spin's atoms to the other's, which makes the two spins' bands the same at every k-point. None of the orders that were searched is one.", "The remaining notes are on the crystal's structure and ground state.", "The crystal's relaxation began in space group Cm with 28 atoms in the primitive cell, and didn't keep that symmetry.", "The magnetic order is undecided, since the lowest states are too close to rank with confidence.", "The gap depends on the order: in r²SCAN+U and on the same k-points, another state, with a net moment of 1.0 μB per formula unit, has a gap that is 0.18 eV narrower."]}}